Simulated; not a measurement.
{"formula": "MgInVCl6", "space_group": "C2", "property": "orbital make-up of the electronic states", "method": {"name": "r²SCAN+U+rVV10 (U = 1 eV on V), with Löwdin's projections of the states", "program": "our DFT code", "known_error": "In our tests on eleven compounds of Cr to Ni, VASP's U, which acts on other orbitals than our DFT code's, gave the d states 1 to 9 points more of the valence edge, in one made the lowest empty state another band's, and moved the d states' centre up by up to 0.4 eV and the anion's p down by up to 0.6 in the five where those were compared, while another choice of orbitals often changes a share by 10 to 60% of itself."}, "notes": ["Our DFT code projects the states on free atoms' orbitals, made orthogonal by Löwdin's method, and our own script averages over energy, so counts and shares are approximate.", "A shell's centre is the mean energy of the middle 80% of its filled states, over all its element's atoms, and its marks are the means around their 10% and 90% points. Its count includes its share of the bonds, so a formally empty shell has one too.", "Energies are from the valence-band top, and states are counted down to −17 eV. A shell may have gaps between its marks, so its centre is a mean and needn't be a level. Weight in a distant band can pull a mark far out, and the centre too.", "The U lowers the filled states of the shell that it acts on and raises the empty ones, so these figures depend on its size.", "The shares of the highest filled and the lowest empty state are means over any states that are degenerate with them. Those within 0.3 eV can differ, since a flatter band nearby can outweigh that state.", "The rest of the states lies in shells that aren't named, such as most elements' outer s, or in no orbital, as between the atoms. Most metals' empty p shells aren't projected on, so their neighbours' counts and shares take in part of that weight.", "These states are calculated without spin–orbit coupling, which would split In 5p.", "The remaining notes are on the crystal's structure and ground state.", "In our tests on five chlorides and bromides, the gap in r²SCAN with a U was up to 1.5 eV too narrow.", "r²SCAN+U+rVV10 can choose the wrong magnetic order, or give one to a crystal that really has none.", "With a U, an order of the d orbitals can distort a crystal far more than it really does."], "caution": "The crystal's structure or ground state is in some doubt; see the notes after the results.", "values": {"filled_shells": {"In 5s": {"electrons_per_atom": 1.9, "centre_eV": -1.97, "lower_mark_eV": -5.2, "upper_mark_eV": -0.3}, "In 5p": {"electrons_per_atom": 0.7, "centre_eV": null, "lower_mark_eV": null, "upper_mark_eV": -2.5}, "V 3d": {"electrons_per_atom": 3.4, "centre_eV": -2.49, "lower_mark_eV": -5.6, "upper_mark_eV": -0.7}, "Cl 3p": {"electrons_per_atom": 5.5, "centre_eV": -3.23, "lower_mark_eV": -4.8, "upper_mark_eV": -2.0}}, "shares_within_0.3_eV_of_the_valence_band_top_percent": {"In 5s": 48, "Cl 3p": 37, "V 3d": 12, "the rest": 3}, "shares_within_0.3_eV_of_the_conduction_band_bottom_percent": {"V 3d": 82, "Cl 3p": 13, "In 5s": 2, "In 5p": 1, "the rest": 1}, "shares_of_the_highest_filled_state_percent": {"In 5s": 54, "Cl 3p": 44, "the rest": 2}, "shares_of_the_lowest_empty_state_percent": {"V 3d": 87, "Cl 3p": 7, "In 5p": 3, "the rest": 2}, "other_spins_edge_below_the_valence_band_top_eV": 0.02, "other_spins_edge_above_the_conduction_band_bottom_eV": 1.32, "top_and_bottom_have_opposite_spins": false}, "structure": {"cell": {"a": 6.367, "b": 10.983, "c": 6.761, "beta": 90.81}, "sites": [["Mg", "2a", 0, 0, 0], ["In", "2b", 0, 0.3315, 0.5], ["V", "2a", 0, 0.6644, 0], ["Cl", "4c", 0.1247, 0.8274, 0.2082], ["Cl", "4c", 0.1798, 0.5227, 0.2069], ["Cl", "4c", 0.1943, 0.1507, 0.2057]], "relaxed_in": "r²SCAN+U+rVV10 (U = 1 eV on V)", "starting_structure": "a calculated one from the Alexandria database"}, "ground_state": {"method": "r²SCAN+U+rVV10", "program": "our DFT code", "energy_above_hull_meV_per_atom": 97, "magnetic_order": "ferromagnetic", "kind_of_order_is_decided_in_this_method": false}, "notes_on_the_results": {"notes": ["Part of In 5p lies far down, among the s bands, which pull its lower mark down to −15.6 eV, and can pull its centre too, which comes out at −6.33 eV, so neither is given as a value.", "The remaining notes are on the crystal's structure and ground state.", "The crystal's relaxation began in space group P312 with 9 atoms in the primitive cell, and didn't keep that symmetry.", "The magnetic order is undecided, since the lowest states are too close to rank with confidence.", "The gap depends on the order: in r²SCAN+U+rVV10 and on the same k-points, another state, with opposed spins and no net moment, has a gap that is 0.09 eV wider.", "The electrons with a U may settle in several states, and this is the lowest that a search found in this cell."]}, "run_times": {"this_property": ["Our DFT code, r²SCAN+U+rVV10 single point with density of states (9 atoms, 180 k-points, 800-point k-mesh for the density of states, spin-polarised): 95 s on 16 vCPUs (Intel Xeon)."]}}